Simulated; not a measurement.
{"formula": "DyCo(CN)6·4H2O", "space_group": "Cmcm", "property": "lattice thermal conductivity", "of": {"temperature_K": 300}, "method": {"name": "the phonons' Boltzmann equation with three-phonon, four-phonon and isotope scattering, and wave-like tunnelling between branches, on forces from r²SCAN+rVV10", "program": "Our DFT code, phono3py 4.13 and FourPhonon 1.3, with our own scripts for the force constants", "known_error": "In our tests near 300 K, some in PBEsol, crystals that were too anharmonic for this method or had imaginary modes came out at 0.3 to 4 times the measured value."}, "notes": ["An element's sites are numbered in the order in which the structure lists them.", "Wavevectors q are in the reciprocal axes of the conventional cell.", "Our tests of these vibrations against measurement had no crystal with a partly filled 4f shell in the core.", "The remaining notes are on the crystal's structure and ground state.", "Dy is calculated as trivalent, with its 4f electrons held in the core, so their moment and levels are left out. Its PAW file is pslibrary's, regenerated with an added f projector that was set by agreement with VASP.", "The gap in r²SCAN+rVV10 is usually too narrow, but the 4f levels that are left out, above all Pr's and Tb's, can really lie inside a wide gap, and make the real one narrower still.", "r²SCAN puts the magnetic metals Cr, Fe and Co too low in energy beside many of their compounds, so this crystal's energy above the hull may be too high."], "caution": "Some of these results are doubtful; see the notes after them.", "values": {"conductivity_W_per_m_K": null}, "structure": {"cell": {"a": 7.26, "b": 12.423, "c": 13.37}, "sites": [["Dy", "4c", 0, 0.3237, 0.25], ["Co", "4a", 0, 0, 0], ["C", "8f", 0, 0.1366, 0.0564], ["C", "16h", 0.1827, 0.0443, 0.5887], ["O", "8f", 0, 0.345, 0.6014], ["O", "8g", 0.2456, 0.7114, 0.25], ["N", "8f", 0, 0.222, 0.0917], ["N", "16h", 0.2009, 0.4263, 0.1414], ["H", "8f", 0, 0.3143, 0.5344], ["H", "8f", 0, 0.4224, 0.5934], ["H", "16h", 0.1716, 0.306, 0.691]], "relaxed_in": "r²SCAN+rVV10", "starting_structure": "a measured one from the Crystallography Open Database"}, "ground_state": {"method": "r²SCAN+rVV10", "program": "our DFT code", "energy_above_hull_meV_per_atom": 204, "magnetic_order_without_4f_moments": "none"}, "notes_on_the_results": {"notes": ["The conductivity isn't settled, since the calculation gives its phonons a mean width of 59.5% of their frequencies, counting none as over 100%, which is too wide for the method, whose limit is 8%. That width may be the method's error, since the crystal has stiff bonds, with phonons up to 3750 cm⁻¹, and where such bonds swing, as in a molecular ion, this method can overstate four-phonon scattering. Without four-phonon scattering, whose calculated rates are unsure once they are so high, the mean width would be 4.1%. The fitted force constants give no imaginary phonon.", "The solution itself came to 1.14 W/(m K), as a mean over directions. That and the figures below may be far off, and count as no values. In our tests, crystals that were too anharmonic mostly came out at 0.4 to 0.9 times their measured conductivities, but CuI at 4 times. The force constants were fitted to the forces in 36 randomly displaced supercells, with Born charges found by perturbation theory in our DFT code with r²SCAN.", "By direction, the solution came to 0.69 W/(m K) along a, 1.39 along b and 1.32 along c.", "The heat capacity is 2.13 MJ/(m³ K). In displacements as large as classical thermal motion's, the cubic forces are 16% of the harmonic ones. The strongest bonds set that figure, which says little of a loosely held atom. Over all the modes, most of which carry little heat, the phonons' widths are on average 59.5% of their frequencies, and would be 4.1% without four-phonon scattering. Four-phonon collisions make 67% of the scattering of those that carry the heat.", "Half of the heat is carried by phonons below 39 cm⁻¹, and nine tenths below 173, in a spectrum that reaches 3750 and whose widest gap runs from 2252 to 3421. Half is carried by free paths of over 4.3 nm, in modes that hold 0.19% of the heat capacity. Half is carried by phonons that are faster than 2.2 km/s, and half by those that live longer than 1.8 ps. These medians follow whichever modes still carry the heat, so more scattering can raise them. Those figures are of the mean over directions. In the worst one, half of the heat is carried by modes that hold 0.50% of the heat capacity, and the carriers' velocities have a median component that way of 1.5 km/s, and their lifetimes a median of 0.24 ps. In the best, those are 0.07%, 2.1 km/s and 2.8 ps.", "By frequency, 74% of the heat is carried below 50 cm⁻¹, and from there, in steps of 25 cm⁻¹, the shares are 5, 6, 1, 2, 2, 2, 2 and 3%, with 3% above 250. By branch, counted from the lowest at each wavevector, the first 6 carry 22, 35, 19, 1, 1 and 1%, and the other 150 together 22%.", "These are the 8 modes with the largest shares of the heat on this mesh of 90 wavevectors, each with its number of equivalent wavevectors, its frequency, speed and lifetime, and their joint share: branch 2 at q = (0, 0, 1/3), ×2, 26 cm⁻¹, 2.9 km/s, 6.5 ps, 14.3%; branch 3 at q = (0, 1/3, 0), ×2, 41 cm⁻¹, 4.1 km/s, 2.8 ps, 13.1%; branch 1 at q = (0, 1/3, 1/3), ×4, 26 cm⁻¹, 2.2 km/s, 5.8 ps, 13.0%; branch 2 at q = (1/5, 0, 1/3), ×4, 33 cm⁻¹, 2.5 km/s, 1.8 ps, 5.2%; branch 2 at q = (0, 1/3, 0), ×2, 26 cm⁻¹, 2.4 km/s, 2.7 ps, 4.4%; branch 1 at q = (1/5, 1/3, 1/3), ×8, 33 cm⁻¹, 2.1 km/s, 0.77 ps, 2.9%; branch 2 at q = (0, 2/3, 1/3), ×4, 44 cm⁻¹, 2.1 km/s, 1.7 ps, 2.8%; branch 3 at q = (0, 1/3, 1/3), ×4, 45 cm⁻¹, 2.0 km/s, 2.1 ps, 2.7%. The modes nearest Γ also stand for the longer waves that the mesh misses, so their shares, and those of the lowest frequencies, depend on the mesh. The four-phonon rates are sampled at random, so the lifetime and share of a mode that is scattered mostly that way can be far off.", "It would be 58% higher without four-phonon scattering, the same with one isotope of each element, and the same by relaxation times. Tunnelling between modes gives 91% of it, or 1.0 W/(m K), which is left out of the shares of the heat above. Our own correction for the longest sound waves, which phono3py's mesh samples poorly, gives 2% of the conductivity. In grains of 100 nm, whose walls scatter every phonon, it is 1.13 W/(m K), or 99% as much. That includes 1.0 W/(m K) of tunnelling, which was calculated again with the walls' scattering added to the modes' widths. Of the heat in those grains, tunnelling aside, half is carried below 41 cm⁻¹ and nine tenths below 182, and the lowest three branches carry 74%. With tunnelling, the conductivity within such a grain is 0.69 W/(m K) along a, 1.38 along b and 1.31 along c. Tunnelling isn't calculated again for the mean values without four-phonon scattering and with one isotope of each element, but is held at 1.0 W/(m K).", "By the fitted force constants, the lowest optical mode at Γ is 48 cm⁻¹, with 36% of its kinetic energy on N (21% on N2 and 15% on N1), 33% on O (27% on O2), 16% on Dy and 12% on C; and the lowest mode of the waves that double the cell, at q = (0, 0, 1/2), is 33 cm⁻¹, moving the atoms mostly along a, with 29% of its kinetic energy on Dy, 27% on N (16% on N2 and 11% on N1), 18% on O (12% on O2) and 15% on C. Under 40 cm⁻¹ the fit can be off by tens of cm⁻¹, and can hide a weak instability. A mode can be low because its atoms are heavy, so these shares needn't show which atom is held most loosely.", "At 300 K its phonons are strongly damped. Heat then also shifts their frequencies, which is left out, and can change the value by a third or more. The widths and the four-phonon share may be too high, and the conductivity too low, since the crystal has stiff bonds, with phonons up to 3750 cm⁻¹, and where such bonds swing, as in a molecular ion, this method can overstate four-phonon scattering. The 4f levels of Dy, which scatter phonons and hold heat in a real crystal, are left out. Hydrogen's zero-point motion is large, and its effect on the force constants is left out. In our test, r²SCAN gave LiH 1.5 times its measured conductivity, and NaH 3 times a pressed pellet's.", "A separate calculation of its harmonic spectrum, by frozen waves, found no imaginary mode at its own wavevectors."]}, "run_times": {"this_property": ["Drawing of randomly displaced supercells: 3 s on 4 vCPUs (AMD EPYC).", "Our DFT code, r²SCAN+rVV10 single point, 40 runs: from 8 s (156 atoms, 2 k-points) to 47 s (260 atoms, 4 k-points) on 16 vCPUs (AMD EPYC), summing to 14 min.", "Our DFT code, r²SCAN DFPT permittivity and Born charges with their ground state (52 atoms, 16 k-points): 2.3 min on 16 vCPUs (AMD EPYC).", "phono3py and FourPhonon, phonon Boltzmann transport with three-phonon scattering and randomly sampled four-phonon processes, after a fit of force constants to given forces (52 atoms, 90 three-phonon q-points): 10 min on 16 vCPUs (AMD EPYC).", "Together these used 7.1 vCPU-hours."]}}